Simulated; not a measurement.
{"material": "amorphous Si₇₇C₁₅H₈ at 2.190 g/cm³", "family": "covalent amorphous films", "design": {"base": "Si", "second": "C", "second_percent": 15, "third": "H", "third_percent": 8, "fourth": null, "fourth_percent": 0, "packing": 93}, "nominal_atomic_percent": {"C": 15.0, "H": 8.0, "Si": 77.0}, "method": "One cell of this glass, which learned potentials quenched from the melt and DFT then relaxed. One cell's values scatter about the glass's. Springs hindered gas molecules from forming while it was hot, and where there is Si they also hinder any O from bonding to C or H. The density is an input. So fast a quench leaves far more dangling bonds than a real film has, and the composition may really crystallise or unmix. VASP then calculated the cells in r²SCAN+rVV10 at one k-point, without spin. A cell counts as relaxed if no force is over 0.15 eV/Å. A learned potential proposes how the ions follow a strain or a field, and directions in which it slides are pinned. That can leave one cell's modulus a fifth too high. The moduli are Voigt's averages, an upper bound. Neighbours are counted within 0.4 Å of the sum of their covalent radii but not across four-membered rings, and their means are over the atoms other than hydrogen. The mean bond length averages each kind of bond's median, and leaves out bonds to hydrogen. The formation energy is from the elements' crystals and molecules, whose runs had their own cutoff and k-meshes, with no correction. The electrons' responses are plain r²SCAN's. The spectrum is of independent electrons on a finer mesh, with the empty bands raised by HSE06's shift. The index is at 633 nm, from ε∞ in a finite field, with that spectrum's dispersion. A defect's absorption can pull a cell's index below √ε∞.", "check_against_measurements": {"summary": "Against measurements on deposited films, at their measured densities, this method's mean error, and its root-mean-square error in a change, were: Young's modulus 15% high and 31% (9 cases, and 4 with no value); index 31% high and 76% (10 cases, and 7 with no value); dielectric constant κ 4% low and 23% (13 cases, and 1 with no value). Over amorphous materials of all sorts, they were 1% high and 2% for 50 bond lengths, and 1% high and 13% for 53 coordination numbers. The index did no better than predicting no change. No formation energy or thermal conductivity was compared.", "properties": {"Young's modulus": {"bar": "missed, with an error in a change of 31%, against a bar of 22% and 143% for predicting no change", "least_change_taken_as_resolved": "37%"}, "dielectric constant κ": {"bar": "missed, with an error in a change of 23%, against a bar of 15% and 40% for predicting no change", "least_change_taken_as_resolved": "27%"}, "mean bond length": {"bar": "missed, with an error in a change of 2.7% among films, against a bar of 2% and 22% for predicting no change", "least_change_taken_as_resolved": "4%"}, "mean coordination number": {"bar": "missed, with an error in a change of 13% (15% among films), against a bar of 10% and 69% for predicting no change", "least_change_taken_as_resolved": "17%"}}, "failed": {"refractive index": "an error in a change of 76%, against a bar of 3.5% and 18% for predicting no change"}}, "atoms_in_the_cell": {"C": 16, "H": 8, "Si": 81}, "density_g_per_cm3": 2.19, "youngs_modulus_gpa": 115.6, "mean_coordination": 3.918, "mean_bond_length_angstrom": 2.244, "formation_energy_ev_per_atom": 0.309, "pressure_gpa": -4.814, "bulk_modulus_gpa": 60.836, "shear_modulus_gpa": 48.846, "failures": [], "structure_from_the_learned_potential": {"cubic_cell_side_angstrom": 12.335, "positions_angstrom": {"C": [[0.946, 1.262, 5.346], [7.259, 11.157, 8.196], [8.395, 4.003, 8.226], [8.987, 6.802, 6.982], [5.574, 4.493, 9.367], [6.432, 8.361, 7.151], [3.774, 8.791, 11.306], [0.805, 6.203, 7.447], [4.956, 0.908, 8.63], [9.601, 9.707, 6.993], [6.49, 5.073, 6.178], [7.167, 10.638, 5.169], [8.516, 6.938, 1.856], [2.638, 5.851, 12.223], [7.005, 0.114, 10.949], [6.988, 7.433, 4.514]], "H": [[9.028, 9.138, 4.051], [4.752, 11.801, 2.598], [7.711, 8.552, 9.508], [5.216, 1.386, 4.021], [8.198, 9.703, 11.217], [6.074, 4.068, 3.703], [4.069, 6.072, 6.752], [2.696, 10.164, 3.844]], "Si": [[8.558, 3.446, 9.957], [7.212, 6.888, 6.3], [9.91, 8.072, 8.156], [12.113, 3.367, 9.64], [4.723, 5.4, 5.572], [11.352, 4.809, 5.387], [10.397, 9.853, 1.098], [11.583, 10.843, 11.652], [6.054, 1.747, 7.254], [10.351, 2.076, 10.62], [3.011, 4.034, 11.699], [2.875, 4.024, 5.034], [4.953, 7.307, 4.188], [0.006, 12.205, 6.141], [11.614, 0.677, 2.081], [1.143, 9.576, 8.907], [2.322, 3.545, 2.759], [1.337, 1.473, 9.5], [3.692, 4.192, 9.303], [8.27, 5.552, 11.051], [10.95, 8.865, 5.849], [4.202, 3.071, 1.14], [1.765, 5.707, 1.697], [8.587, 11.941, 4.664], [1.804, 8.931, 11.199], [10.684, 3.155, 3.875], [11.792, 5.732, 1.0], [11.839, 4.772, 7.735], [7.992, 1.755, 1.536], [4.977, 11.673, 1.127], [8.484, 2.05, 3.964], [6.634, 4.046, 7.765], [10.149, 7.496, 0.905], [0.468, 1.991, 3.699], [10.389, 11.232, 3.074], [6.536, 3.549, 0.801], [7.294, 4.254, 4.557], [8.26, 5.236, 1.035], [10.516, 12.072, 9.941], [2.593, 1.869, 5.988], [7.523, 9.157, 3.99], [5.062, 7.764, 1.764], [2.208, 7.096, 3.712], [1.525, 9.366, 3.351], [5.572, 1.112, 10.429], [3.309, 1.954, 8.321], [4.731, 0.949, 5.369], [5.374, 11.383, 8.268], [6.03, 6.107, 10.267], [10.005, 7.078, 10.659], [0.752, 12.132, 0.523], [6.366, 8.112, 9.026], [3.153, 8.513, 8.02], [1.857, 1.618, 11.761], [5.355, 11.041, 5.783], [1.746, 10.032, 1.055], [11.822, 5.511, 10.972], [2.34, 6.283, 8.643], [7.294, 8.424, 1.707], [4.025, 9.609, 0.68], [8.229, 10.062, 0.342], [6.353, 3.285, 10.687], [9.922, 11.673, 6.588], [4.262, 6.945, 11.944], [1.216, 5.714, 5.533], [1.508, 6.625, 10.89], [4.572, 9.385, 9.649], [7.681, 9.872, 6.891], [8.145, 11.788, 9.728], [10.0, 6.753, 5.332], [9.552, 5.219, 7.731], [12.058, 10.412, 4.532], [4.748, 8.771, 6.193], [8.074, 0.49, 7.623], [12.237, 7.925, 7.665], [10.28, 4.145, 1.755], [7.161, 12.123, 0.414], [4.049, 1.056, 12.241], [10.214, 2.073, 0.692], [8.298, 6.373, 3.682], [0.231, 11.835, 8.54]]}}, "structure_relaxed_by_dft": {"cubic_cell_side_angstrom": 12.335, "positions_angstrom": {"C": [[0.949, 1.286, 5.344], [7.24, 11.186, 8.181], [8.4, 3.962, 8.216], [9.031, 6.792, 6.973], [5.574, 4.47, 9.353], [6.448, 8.357, 7.15], [3.805, 8.78, 11.322], [0.826, 6.201, 7.421], [4.913, 0.885, 8.621], [9.617, 9.704, 7.019], [6.51, 5.074, 6.174], [7.182, 10.638, 5.177], [8.514, 6.944, 1.855], [2.656, 5.846, 12.229], [6.964, 0.074, 10.946], [7.052, 7.451, 4.527]], "H": [[9.075, 9.165, 4.036], [4.724, 11.814, 2.634], [7.767, 8.515, 9.478], [5.303, 1.401, 4.061], [8.241, 9.686, 11.25], [6.081, 4.098, 3.654], [4.089, 6.054, 6.763], [2.664, 10.166, 3.715]], "Si": [[8.541, 3.443, 9.97], [7.257, 6.89, 6.306], [9.929, 8.068, 8.197], [12.098, 3.363, 9.604], [4.742, 5.413, 5.561], [11.378, 4.776, 5.38], [10.352, 9.837, 1.205], [11.346, 11.29, 11.984], [6.037, 1.736, 7.268], [10.331, 2.079, 10.609], [3.022, 4.042, 11.687], [2.916, 4.025, 5.005], [5.091, 7.304, 4.212], [0.024, 12.213, 6.137], [11.56, 0.671, 2.053], [1.2, 9.558, 8.88], [2.314, 3.55, 2.743], [1.317, 1.473, 9.477], [3.691, 4.171, 9.29], [8.298, 5.523, 11.073], [10.978, 8.853, 5.857], [4.188, 3.036, 1.127], [1.735, 5.698, 1.677], [8.568, 11.979, 4.711], [1.845, 8.887, 11.162], [10.652, 3.161, 3.86], [11.784, 5.698, 0.969], [11.81, 4.787, 7.714], [7.98, 1.752, 1.517], [4.94, 11.658, 1.163], [8.454, 2.08, 3.955], [6.632, 4.026, 7.747], [10.157, 7.481, 0.869], [0.449, 2.022, 3.706], [10.364, 11.245, 3.127], [6.515, 3.537, 0.782], [7.301, 4.284, 4.518], [8.23, 5.228, 1.047], [10.488, 12.08, 9.935], [2.619, 1.881, 5.968], [7.569, 9.172, 4.0], [5.025, 7.775, 1.794], [2.058, 7.107, 3.659], [1.449, 9.384, 3.286], [5.512, 1.081, 10.419], [3.286, 1.948, 8.302], [4.748, 0.931, 5.371], [5.345, 11.364, 8.241], [6.043, 6.088, 10.261], [10.006, 7.047, 10.642], [0.873, 12.227, 0.575], [6.391, 8.098, 9.03], [3.217, 8.46, 8.027], [1.856, 1.706, 11.739], [5.334, 11.016, 5.765], [1.669, 10.02, 0.986], [11.837, 5.481, 10.942], [2.359, 6.251, 8.635], [7.277, 8.435, 1.735], [3.979, 9.604, 0.715], [8.194, 10.057, 0.371], [6.339, 3.221, 10.667], [9.964, 11.685, 6.621], [4.298, 6.921, 11.95], [1.23, 5.697, 5.493], [1.516, 6.605, 10.877], [4.611, 9.383, 9.676], [7.695, 9.87, 6.897], [8.113, 11.751, 9.743], [10.064, 6.744, 5.313], [9.526, 5.228, 7.801], [12.051, 10.423, 4.557], [4.755, 8.762, 6.169], [8.07, 0.496, 7.591], [12.243, 7.931, 7.656], [10.258, 4.139, 1.742], [7.127, 12.124, 0.44], [4.024, 1.017, 12.241], [10.2, 2.069, 0.671], [8.35, 6.374, 3.7], [0.258, 11.821, 8.544]]}}, "run_times": ["melt and quenches on learned NEPs in LAMMPS, and an anneal on PET-MAD-S 1.6, 6 runs (105 to 110 atoms): 3,379 to 4,289 s each on 4 vCPUs (AMD EPYC).", "r²SCAN+rVV10 relaxation in VASP, 6 runs (105 to 110 atoms): 366 to 1,423 s each on 16 vCPUs (AMD EPYC, Intel Xeon).", "r²SCAN response to a field in VASP, with no result, 2 runs: 57 to 76 s each on 16 vCPUs (Intel Xeon).", "r²SCAN+rVV10 elastic constants in VASP, 6 runs (105 to 110 atoms): 937 to 2,187 s each on 16 vCPUs (AMD EPYC, Intel Xeon).", "HSE06 levels in VASP, 4 runs (105 to 110 atoms): 118 to 738 s each on 16 vCPUs (AMD EPYC, Intel Xeon).", "r²SCAN optical spectrum in VASP, 4 runs (105 to 110 atoms): 410 to 1,276 s each on 16 vCPUs (AMD EPYC, Intel Xeon).", "r²SCAN response to a field in VASP, 2 runs (105 to 110 atoms): 998 to 2,718 s each on 16 vCPUs (AMD EPYC, Intel Xeon).", "r²SCAN+rVV10 force constants in VASP (105 atoms): 934 s on 16 vCPUs (AMD EPYC).", "r²SCAN+rVV10 force constants in VASP, with no result: 544 s on 16 vCPUs (AMD EPYC)."]}